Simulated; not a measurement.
{"material": "CoSi₂ on In₂AsP(001)", "family": "semiconductors under one contact", "design": {"semiconductor": "In2AsP", "face": "(001)", "contact": "CoSi2"}, "name": "CoSi₂ on In₂AsP(001)", "semiconductor": "In2AsP", "semiconductor_face": "(001)", "contact": "CoSi2", "contact_structure": "fluorite type", "contact_space_group": "Fm-3m", "spin": "none, so any magnetic order is left out", "terminating_element": null, "segregated_element": null, "method": "Periodic cells of alternating semiconductor and contact, each with two interfaces and its own orientation of the contact, which takes the strain. The learned potential PET-MAD chose each cell's endings and arrangement. Our DFT code then relaxed all but the semiconductor's middle in r²SCAN (PAW, 480 eV). A barrier joins r²SCAN's Fermi level to the bulk's HSE06 band edges through the electrostatic potential in that middle, with spin–orbit coupling in the valence edge. It and the interface energy are means of the cell's two interfaces. The interface energy is against the bulk semiconductor and the strained contact, whose strain energy is the learned potential's, at the chemical potentials given, which are in the middle of any range that is left free, and against the pure element for any added atoms. That with no reservoir has each cell at the potentials that favour it least, of those that the two crystals allow with the difference between the two mixed elements held as given. A relaxation has settled once its forces are under 0.12 eV/Å and the next step promises under 0.03 eV, or once they are under 0.35 eV/Å and two steps have gained under 0.03 eV.", "check_against_measurements": {"summary": "The calculated electron barriers were compared with 84 published values, for cleanly laid metals and a few silicides on 16 semiconductors, and their difference between two semiconductors under one contact was 0.42 eV off (root mean square), or 0.38 eV without two partly finished cases. Diamond, SiC, GaN and ZnO were then set aside, as their barriers had been 0.6 to 1.2 eV off in separate checks of changing the contact, and on the other eleven it was 0.30 eV off, against 0.58 eV for predicting none, with barriers that were 0.16 eV too low on average, and nearly 0.4 eV on ZnS, ZnTe and CdTe. The difference between two contacts on one III–V crystal was worse than predicting none, and so was that between two nitrides or other such compounds on Si or Ge. On Ge, counting a later comparison, six of the seven contacts that were calculated under 0.35 eV measure 0.49 to 0.60. The ordered alloys, InAs, GaSb, AlSb, AlP, BP, BAs, BeTe, CdSe, the polar faces of CdS, compound contacts on any of these but Si and Ge, hole barriers, interface energies and the effect of changing the face are unchecked.", "properties": {"electron barrier": {"bar": "missed, with an error in a change of 0.42 eV, against a bar of 0.40 and 1.50 for predicting no change, once two partly finished cases are counted", "least_change_taken_as_resolved": "0.45 eV"}}, "failed": {"a barrier's change between two contacts on one III–V crystal": "an error in a change of 0.22 eV, against a bar of 0.40 and 0.17 for predicting no change", "a barrier's change between two nitrides or other such compounds on Si or Ge": "an error in a change of 0.36 eV, against a bar of 0.40 and 0.26 for predicting no change"}}, "notes": ["with one cell, the barrier is that of the arrangement found, and another search could give a different one", "arsenic's chemical potential is against its layers as r²SCAN relaxed them, which lie much further apart than in grey arsenic", "every interface is clean and at 0 K; the search lets the outer 3 to 4 Å of each crystal mix, which for a reactive metal can take up most or all of the contact, as that may be only 11 Å thick", "the search is short and can miss the lowest arrangement, and the barriers have no image lowering or band bending", "the k-mesh is shifted to leave out the zone's centre, so states at a band's very edge aren't sampled; a negative barrier means that the Fermi level lies in the band, and its size is rough", "VASP supplied the band edges' small steps from the k-mesh to the true extrema, and the spin–orbit shift", "the two mixed elements' chemical potentials differ as the energies of formation of InAs and InP do, or as nearly as the contact allows", "In₂AsP is an ordered crystal, which stands for the alloy with equal parts"], "caution": "Some of these results are doubtful; see the notes after them.", "electron_barrier_eV": 0.06, "hole_barrier_eV": 0.69, "hse06_band_gap_eV": 0.75, "interface_energy_J_per_m2": 1.57, "interface_energy_with_no_reservoir_J_per_m2": 2.26, "values_are": "means over the cells", "cells_without_a_result": 0, "barrier_standard_error_eV": 0.14, "barrier_standard_error_is": "from the 0.14 eV by which such a contact's cells usually scatter", "chemical_potentials_against_the_elements_eV": {"In": -0.37, "As": -0.39, "P": -0.37, "Co": -0.62, "Si": -0.31}, "cells": [{"contact_face": "(100)", "contact_strains_percent": [1.1, 1.1], "area_angstrom2": 72.2, "formula": "As20Co31In36P23Si50", "electron_barrier_eV": 0.06, "hole_barrier_eV": 0.69, "interface_energy_J_per_m2": 1.57, "k_mesh": [4, 4, 1], "largest_force_eV_per_angstrom": 0.1, "relaxation_settled": true, "thickest_mixed_layer_angstrom": 0.0, "contact_atoms": 81, "contact_atoms_over_3.6_angstrom_from_the_semiconductors": 50, "structure_from_the_learned_potential": {"lattice_angstrom": [[8.495, 0.0, 0.0], [0.0, 8.496, 0.0], [0.569, 0.632, 42.887]], "species": ["Co", "Co", "Co", "Co", "Co", "Si", "Si", "Si", "Si", "Si", "Si", "Si", "Si", "Si", "Si", "Co", "Co", "Co", "Co", "Co", "Co", "P", "P", "P", "P", "P", "In", "In", "In", "In", "As", "As", "As", "As", "In", "In", "In", "In", "P", "P", "P", "P", "In", "In", "In", "In", "As", "As", "As", "As", "In", "In", "In", "In", "P", "P", "P", "P", "In", "In", "In", "In", "As", "As", "As", "As", "In", "In", "In", "In", "P", "P", "P", "P", "In", "In", "In", "In", "As", "As", "As", "As", "In", "In", "In", "In", "P", "P", "P", "P", "In", "In", "In", "In", "As", "As", "As", "As", "P", "P", "Co", "Co", "Co", "Co", "Co", "Si", "Si", "Si", "Si", "Si", "Si", "Si", "Si", "Si", "Si", "Co", "Co", "Co", "Co", "Co", "Si", "Si", "Si", "Si", "Si", "Si", "Si", "Si", "Si", "Si", "Co", "Co", "Co", "Co", "Co", "Si", "Si", "Si", "Si", "Si", "Si", "Si", "Si", "Si", "Si", "Co", "Co", "Co", "Co", "Co", "Si", "Si", "Si", "Si", "Si", "Si", "Si", "Si", "Si", "Si"], "cartesian_positions_angstrom": [[4.644, 5.464, -17.348], [6.39, 2.096, -17.352], [8.046, 7.167, -17.344], [1.242, 3.803, -17.299], [2.963, 0.41, -17.292], [3.856, 7.106, -16.098], [4.737, 1.308, -16.08], [2.101, 2.194, -16.03], [1.163, 8.022, -16.023], [0.412, 5.501, -16.025], [8.038, 2.929, -16.018], [5.516, 3.829, -15.983], [7.221, 0.362, -15.968], [6.349, 6.358, -15.949], [2.97, 4.624, -15.924], [2.903, 0.374, -14.778], [5.386, 8.118, -14.745], [2.109, 6.402, -14.712], [7.28, 4.649, -14.697], [0.477, 1.285, -14.631], [3.838, 2.847, -14.626], [7.466, 2.578, -13.647], [5.412, 1.624, -13.605], [0.322, 5.829, -13.599], [3.843, 7.055, -13.575], [2.179, 1.979, -13.506], [4.023, 4.449, -12.547], [0.104, 8.265, -12.474], [8.29, 4.129, -11.699], [4.483, 0.159, -11.603], [2.152, 4.243, -10.56], [2.081, 0.029, -10.559], [6.003, 4.291, -10.514], [6.753, 8.459, -10.418], [6.37, 6.345, -8.918], [6.373, 2.158, -8.958], [2.122, 6.386, -8.988], [2.121, 2.131, -8.965], [8.495, 6.372, -7.501], [8.495, 2.124, -7.501], [4.247, 6.372, -7.501], [4.247, 2.124, -7.501], [0.0, 0.0, -6.048], [8.495, 4.248, -6.048], [4.247, 0.0, -6.048], [4.247, 4.248, -6.048], [6.371, 8.496, -4.501], [6.371, 4.248, -4.501], [2.124, 8.496, -4.501], [2.124, 4.248, -4.501], [6.371, 6.372, -2.952], [6.371, 2.124, -2.952], [2.124, 6.372, -2.952], [2.124, 2.124, -2.952], [8.495, 6.372, -1.5], [8.495, 2.124, -1.5], [4.247, 6.372, -1.5], [4.247, 2.124, -1.5], [0.0, 0.0, -0.047], [8.495, 4.248, -0.047], [4.247, 0.0, -0.047], [4.247, 4.248, -0.047], [6.371, 8.496, 1.5], [6.371, 4.248, 1.5], [2.124, 8.496, 1.5], [2.124, 4.248, 1.5], [6.371, 6.372, 3.048], [6.371, 2.124, 3.048], [2.124, 6.372, 3.048], [2.124, 2.124, 3.048], [8.495, 6.372, 4.501], [8.495, 2.124, 4.501], [4.247, 6.372, 4.501], [4.247, 2.124, 4.501], [0.0, 0.0, 5.954], [8.495, 4.248, 5.954], [4.247, 0.0, 5.954], [4.247, 4.248, 5.954], [6.371, 8.496, 7.501], [6.371, 4.248, 7.501], [2.124, 8.496, 7.501], [2.124, 4.248, 7.501], [6.364, 6.379, 9.041], [6.353, 2.116, 9.032], [2.19, 6.38, 9.056], [2.059, 2.121, 9.036], [4.207, 2.0, 10.454], [8.447, 2.203, 10.513], [0.03, 6.469, 10.488], [4.29, 6.293, 10.545], [8.174, 4.422, 11.915], [4.083, 4.036, 11.968], [8.439, 0.081, 11.998], [4.364, 8.444, 12.049], [6.084, 4.357, 13.66], [2.128, 8.089, 13.704], [6.495, 0.309, 13.796], [3.16, 5.8, 13.911], [2.542, 2.682, 13.96], [0.411, 3.19, 14.004], [6.974, 2.51, 14.985], [5.287, 6.162, 15.035], [8.485, 7.87, 15.072], [3.412, 1.001, 15.093], [1.81, 4.431, 15.198], [6.102, 4.38, 16.278], [5.21, 1.844, 16.358], [0.923, 6.176, 16.367], [1.767, 0.143, 16.385], [4.399, 7.834, 16.397], [3.576, 5.349, 16.398], [0.076, 3.538, 16.409], [6.897, 6.981, 16.426], [2.722, 2.73, 16.421], [7.779, 0.998, 16.476], [4.418, 3.613, 17.639], [1.014, 1.881, 17.691], [7.737, 5.235, 17.67], [2.656, 6.99, 17.703], [6.077, 0.187, 17.769], [4.358, 7.823, 19.014], [0.957, 6.118, 18.983], [6.072, 4.429, 19.021], [2.714, 2.747, 19.008], [7.796, 1.04, 19.034], [0.13, 3.576, 19.02], [5.23, 1.91, 19.002], [1.833, 0.186, 19.028], [6.926, 6.95, 19.016], [3.535, 5.285, 19.005], [5.219, 6.125, 20.33], [1.832, 4.431, 20.306], [6.93, 2.731, 20.333], [3.535, 1.046, 20.323], [0.129, 7.815, 20.318], [1.834, 0.18, 21.624], [6.925, 6.977, 21.633], [3.526, 5.278, 21.633], [0.144, 3.577, 21.627], [5.232, 1.884, 21.634], [6.07, 4.427, 21.634], [2.679, 2.737, 21.627], [7.78, 1.023, 21.638], [4.378, 7.832, 21.626], [0.986, 6.125, 21.622], [2.677, 6.98, 22.942], [7.777, 5.273, 22.927], [4.367, 3.577, 22.949], [0.99, 1.872, 22.94], [6.073, 0.176, 22.945], [7.782, 1.019, 24.257], [4.371, 7.835, 24.236], [0.981, 6.124, 24.229], [6.089, 4.416, 24.248], [2.682, 2.723, 24.251], [3.515, 5.272, 24.262], [0.149, 3.584, 24.225], [5.227, 1.877, 24.237], [1.839, 0.184, 24.257], [6.916, 6.962, 24.255]]}, "structure_relaxed_in_r2scan": {"lattice_angstrom": [[8.495, 0.0, 0.0], [0.0, 8.496, 0.0], [0.561, 0.643, 42.875]], "species": ["Co", "Co", "Co", "Co", "Co", "Si", "Si", "Si", "Si", "Si", "Si", "Si", "Si", "Si", "Si", "Co", "Co", "Co", "Co", "Co", "Co", "P", "P", "P", "P", "P", "In", "In", "In", "In", "As", "As", "As", "As", "In", "In", "In", "In", "P", "P", "P", "P", "In", "In", "In", "In", "As", "As", "As", "As", "In", "In", "In", "In", "P", "P", "P", "P", "In", "In", "In", "In", "As", "As", "As", "As", "In", "In", "In", "In", "P", "P", "P", "P", "In", "In", "In", "In", "As", "As", "As", "As", "In", "In", "In", "In", "P", "P", "P", "P", "In", "In", "In", "In", "As", "As", "As", "As", "P", "P", "Co", "Co", "Co", "Co", "Co", "Si", "Si", "Si", "Si", "Si", "Si", "Si", "Si", "Si", "Si", "Co", "Co", "Co", "Co", "Co", "Si", "Si", "Si", "Si", "Si", "Si", "Si", "Si", "Si", "Si", "Co", "Co", "Co", "Co", "Co", "Si", "Si", "Si", "Si", "Si", "Si", "Si", "Si", "Si", "Si", "Co", "Co", "Co", "Co", "Co", "Si", "Si", "Si", "Si", "Si", "Si", "Si", "Si", "Si", "Si"], "cartesian_positions_angstrom": [[4.659, 5.471, -17.312], [6.39, 2.089, -17.311], [8.043, 7.149, -17.329], [1.244, 3.791, -17.308], [2.959, 0.405, -17.273], [3.866, 7.13, -16.079], [4.713, 1.28, -16.06], [2.106, 2.186, -16.009], [1.169, 8.022, -16.018], [0.432, 5.479, -16.018], [8.054, 2.942, -16.005], [5.526, 3.826, -15.973], [7.222, 0.339, -15.968], [6.359, 6.351, -15.928], [2.974, 4.617, -15.93], [2.902, 0.348, -14.715], [5.391, 8.122, -14.693], [2.109, 6.401, -14.713], [7.307, 4.642, -14.648], [0.47, 1.289, -14.653], [3.851, 2.838, -14.66], [7.478, 2.552, -13.628], [5.417, 1.658, -13.617], [0.316, 5.873, -13.606], [3.864, 6.97, -13.574], [2.169, 2.023, -13.488], [4.022, 4.42, -12.607], [0.07, 8.294, -12.52], [8.296, 4.149, -11.722], [4.45, 0.132, -11.664], [2.165, 4.247, -10.578], [2.052, 0.025, -10.572], [5.995, 4.293, -10.539], [6.727, 8.465, -10.45], [6.37, 6.345, -8.935], [6.37, 2.16, -8.976], [2.124, 6.383, -8.992], [2.121, 2.131, -8.974], [8.495, 6.372, -7.501], [8.495, 2.124, -7.501], [4.247, 6.372, -7.501], [4.247, 2.124, -7.501], [0.0, 0.0, -6.048], [8.495, 4.248, -6.048], [4.247, 0.0, -6.048], [4.247, 4.248, -6.048], [6.371, 8.496, -4.501], [6.371, 4.248, -4.501], [2.124, 8.496, -4.501], [2.124, 4.248, -4.501], [6.371, 6.372, -2.952], [6.371, 2.124, -2.952], [2.124, 6.372, -2.952], [2.124, 2.124, -2.952], [8.495, 6.372, -1.5], [8.495, 2.124, -1.5], [4.247, 6.372, -1.5], [4.247, 2.124, -1.5], [0.0, 0.0, -0.047], [8.495, 4.248, -0.047], [4.247, 0.0, -0.047], [4.247, 4.248, -0.047], [6.371, 8.496, 1.5], [6.371, 4.248, 1.5], [2.124, 8.496, 1.5], [2.124, 4.248, 1.5], [6.371, 6.372, 3.048], [6.371, 2.124, 3.048], [2.124, 6.372, 3.048], [2.124, 2.124, 3.048], [8.495, 6.372, 4.501], [8.495, 2.124, 4.501], [4.247, 6.372, 4.501], [4.247, 2.124, 4.501], [0.0, 0.0, 5.954], [8.495, 4.248, 5.954], [4.247, 0.0, 5.954], [4.247, 4.248, 5.954], [6.371, 8.496, 7.501], [6.371, 4.248, 7.501], [2.124, 8.496, 7.501], [2.124, 4.248, 7.501], [6.376, 6.376, 9.05], [6.375, 2.113, 9.048], [2.188, 6.38, 9.067], [2.071, 2.117, 9.051], [4.224, 1.987, 10.458], [8.464, 2.192, 10.548], [0.034, 6.484, 10.506], [4.293, 6.263, 10.541], [8.169, 4.424, 11.929], [4.092, 4.012, 11.987], [8.43, 0.071, 12.057], [4.393, 8.413, 12.025], [6.094, 4.342, 13.67], [2.169, 8.087, 13.705], [6.442, 0.265, 13.825], [3.192, 5.821, 13.917], [2.554, 2.693, 13.947], [0.43, 3.188, 14.023], [7.012, 2.496, 14.994], [5.312, 6.144, 15.044], [8.488, 7.913, 15.056], [3.39, 1.028, 15.098], [1.819, 4.455, 15.201], [6.103, 4.35, 16.277], [5.198, 1.857, 16.333], [0.899, 6.198, 16.37], [1.766, 0.162, 16.388], [4.395, 7.837, 16.391], [3.608, 5.346, 16.398], [0.067, 3.568, 16.409], [6.905, 7.0, 16.416], [2.722, 2.74, 16.423], [7.803, 1.01, 16.49], [4.418, 3.616, 17.653], [1.019, 1.905, 17.712], [7.722, 5.266, 17.69], [2.648, 6.991, 17.699], [6.083, 0.202, 17.752], [4.362, 7.835, 19.001], [0.956, 6.125, 18.988], [6.066, 4.431, 19.029], [2.715, 2.758, 19.013], [7.796, 1.05, 19.038], [0.12, 3.588, 19.01], [5.215, 1.908, 18.996], [1.826, 0.194, 19.022], [6.918, 6.973, 19.021], [3.529, 5.287, 19.004], [5.213, 6.136, 20.333], [1.827, 4.438, 20.309], [6.921, 2.738, 20.335], [3.527, 1.048, 20.324], [0.132, 7.829, 20.324], [1.834, 0.185, 21.632], [6.922, 6.982, 21.633], [3.518, 5.279, 21.638], [0.138, 3.576, 21.625], [5.221, 1.891, 21.633], [6.056, 4.434, 21.639], [2.671, 2.738, 21.634], [7.77, 1.032, 21.642], [4.37, 7.841, 21.622], [0.976, 6.127, 21.628], [2.682, 6.986, 22.943], [7.769, 5.273, 22.929], [4.366, 3.579, 22.948], [0.979, 1.874, 22.946], [6.066, 0.188, 22.949], [7.774, 1.02, 24.267], [4.366, 7.836, 24.241], [0.977, 6.124, 24.23], [6.075, 4.424, 24.26], [2.678, 2.722, 24.252], [3.513, 5.272, 24.268], [0.131, 3.584, 24.228], [5.216, 1.882, 24.244], [1.826, 0.183, 24.264], [6.904, 6.964, 24.25]]}}], "notes_on_the_results": {"notes": ["in cell 1 the two interfaces together are rich in the semiconductor's anions, as the search could choose among a face's endings and add atoms; a real contact with fewer to draw on could have another barrier", "at electron barriers under 0.10 eV the Fermi level is inside r²SCAN's own conduction band, whose electrons may hold the barrier up", "the search could add or remove atoms at the chemical potentials given, as if from a reservoir, and the interface energy includes what that gained; had the two crystals been their only source, with pure elements left over or the alloy's proportions shifted, the same cells would give 2.26 J/m², or less if those elements reacted in turn", "along (001) this ordered alloy is a stack of pure planes, and the search tried only three of each face's four endings, so which parent compound's layer meets the contact, and a surplus of up to a plane, may come from that limit or from only a slight preference"]}, "run_times": ["structure search with the learned potential PET-MAD (160 atoms): 1,137 s on 16 vCPUs (AMD EPYC).", "r²SCAN relaxation in our DFT code (160 atoms): 225 s on 16 vCPUs (Intel Xeon).", "r²SCAN single point in our DFT code (160 atoms): 1,868 s on 16 vCPUs (Intel Xeon)."]}